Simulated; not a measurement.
{"formula": "LiCuMnCl4", "space_group": "Imma", "property": "Bader charges", "method": {"name": "r²SCAN+U (U = 1.7 eV on Mn), with Bader's analysis of the density", "program": "our DFT code", "known_error": "In our tests on over 100 crystals, our DFT code's and VASP's mean charges of an element differed by 0.01 e in the median, and by about 0.3 e at most, in perchlorates, where our DFT code's match a calculation with all the electrons."}, "notes": ["A Bader charge is not an oxidation state: in a salt it's usually smaller, and in an alloy it also counts how the atoms share the space.", "Our own script averages the atoms' charges, and gives any maximum of the density on a bond between two like atoms of a non-metal or metalloid to those atoms.", "The remaining notes are on the crystal's structure and ground state.", "r²SCAN binds monovalent Cu in halides too weakly against divalent Cu and the metal, by 0.3 to 0.5 eV for each Cu atom in our tests against measurement. So it makes the real CuCl, CuBr and CuI unstable, and halides with less Cu too stable.", "In our tests on five chlorides and bromides, the gap in r²SCAN with a U was up to 1.5 eV too narrow.", "r²SCAN+U can choose the wrong magnetic order, or give one to a crystal that really has none."], "values": {"mean_charges_e": {"Li": 0.91, "Cu": 0.68, "Mn": 1.45, "Cl": -0.76}, "mean_basin_volumes_Å3": {"Li": 3.6, "Cu": 15.1, "Mn": 11.3, "Cl": 27.4}}, "structure": {"cell": {"a": 7.256, "b": 7.433, "c": 10.344}, "sites": [["Li", "4c", 0.25, 0.25, 0.25], ["Cu", "4e", 0, 0.25, 0.6423], ["Mn", "4a", 0, 0, 0], ["Cl", "8h", 0, 0.0133, 0.2423], ["Cl", "8i", 0.2439, 0.25, 1.0004]], "relaxed_in": "r²SCAN+U (U = 1.7 eV on Mn)", "starting_structure": "a calculated one, made by putting other elements into a structure from the Materials Project or the Crystallography Open Database and relaxing it with the learned potential PET-OMat"}, "ground_state": {"method": "r²SCAN+U", "program": "our DFT code", "energy_above_hull_meV_per_atom": 14, "magnetic_order": "antiferromagnetic"}, "run_times": {"this_property": ["Our DFT code, r²SCAN+U single point with Bader charges (28 atoms, 72 k-points, spin-polarised): 51 s on 16 vCPUs (Intel Xeon)."]}}